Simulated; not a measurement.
{"formula": "Mg5Ag4Al4", "space_group": "I4/m", "property": "Bader charges", "method": {"name": "r²SCAN, with Bader's analysis of the density", "program": "our DFT code", "known_error": "In our tests on over 100 crystals, our DFT code's and VASP's mean charges of an element differed by 0.01 e in the median, and by about 0.3 e at most, in perchlorates, where our DFT code's match a calculation with all the electrons."}, "notes": ["Sites are numbered by element in the order of the structure's list, and are given only where an element's atoms differ by 0.05 e or more.", "A Bader charge is not an oxidation state: in a salt it's usually smaller, and in an alloy it also counts how the atoms share the space.", "Our own script averages the atoms' charges, and gives any maximum of the density on a bond between two like atoms of a non-metal or metalloid to those atoms.", "Electrons between the atoms, as in an electride, count as an atom's unless the density has a maximum there."], "values": {"mean_charges_e": {"Mg": 1.5, "Ag": -2.35, "Al": 0.48}, "charges_of_unlike_sites_e": {"Mg1": 1.41, "Mg2": 1.52}, "mean_basin_volumes_Å3": {"Mg": 7.6, "Ag": 36.2, "Al": 15.5}}, "structure": {"cell": {"a": 11.119, "c": 3.953}, "sites": [["Mg", "2a", 0, 0, 0], ["Mg", "8h", 0.2934, 0.3654, 0], ["Ag", "8h", 0.0553, 0.2394, 0], ["Al", "8h", 0.1022, 0.5769, 0]], "relaxed_in": "r²SCAN", "starting_structure": "a calculated one from the Alexandria database"}, "ground_state": {"method": "r²SCAN", "program": "our DFT code", "energy_above_hull_meV_per_atom": 76, "magnetic_order": "none"}, "run_times": {"this_property": ["Our DFT code, r²SCAN single point with Bader charges (13 atoms, 375 k-points): 11 s on 16 vCPUs (AMD EPYC)."]}}